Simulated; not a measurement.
{"formula": "CaZnSi3O8", "space_group": "P-1", "property": "pair of antisites", "of": {"defect": "Ca and Zn on each other's sites", "charge": 0}, "method": {"name": "r²SCAN supercell, relaxed in a fixed cell", "program": "dft", "known_error": "It wasn't checked against measurement; in our tests larger cells changed it by up to 0.52 eV, and may change it by more where the two atoms aren't neighbours or leave their sites."}, "notes": ["Two nearby atoms of unlike elements, from among Ca, Si and Zn, were exchanged in a supercell of 104 atoms that repeats every 11.2 Å, and all atoms were relaxed in the fixed cell.", "Only the neutral defect was calculated, though in a crystal with a gap a charged one may cost less.", "An element's sites are numbered in the order in which the structure lists them.", "The remaining notes are on the crystal's structure and ground state.", "The gap in r²SCAN is typically 20 to 30% too narrow, by our tests."], "structure": {"cell": {"a": 7.214, "b": 8.117, "c": 7.963, "alpha": 53.88, "beta": 73.66, "gamma": 63.74}, "sites": [["Ca", "2i", 0.1484, 0.2241, 0.0454], ["Zn", "2i", 0.2057, 0.6754, 0.6367], ["Si", "2i", 0.2483, 0.3336, 0.3399], ["Si", "2i", 0.3084, 0.9181, 0.7771], ["Si", "2i", 0.3687, 0.7246, 0.2213], ["O", "2i", 0.0492, 0.4038, 0.2271], ["O", "2i", 0.175, 0.791, 0.8045], ["O", "2i", 0.2315, 0.1714, 0.589], ["O", "2i", 0.2656, 0.8446, 0.3468], ["O", "2i", 0.2738, 0.5418, 0.2985], ["O", "2i", 0.2826, 0.9293, 0.9825], ["O", "2i", 0.3845, 0.3696, 0.7913], ["O", "2i", 0.4448, 0.2026, 0.2489]], "relaxed_in": "r²SCAN", "starting_structure": "a measured one from the Crystallography Open Database"}, "values": {"energy_to_exchange_two_nearby_atoms_eV": 1.69}, "ground_state": {"method": "r²SCAN", "program": "dft", "energy_above_hull_meV_per_atom": 4, "magnetic_order": "none"}, "notes_on_the_results": {"notes": ["The cheapest pair is Ca–Zn (3.27 Å), whose exchange takes 1.69 eV.", "The mean distance to the atoms that were nearest to each site goes from 2.40 to 2.23 Å with Zn on Ca's site (6 O, which end at 2.02 to 2.49 Å) and from 1.96 to 2.23 Å with Ca on Zn's site (4 O). The distances that shorten by 0.4 Å or more, to under 3.6 Å, are 1 Ca–O from 3.41 to 2.86 Å, 1 Ca–O from 3.30 to 2.88 Å, 1 O–O from 3.71 to 3.21 Å, 1 O–O from 3.88 to 3.35 Å and 1 O–O from 4.16 to 3.53 Å.", "The crystal's gap in r²SCAN is 4.83 eV, and the swap leaves no level deep in it, and no free electrons or holes.", "A learned potential (PET-OMat) gave DFT its first guesses, and found no other low minimum by pushing the atoms around this pair, leaving aside any in which it goes back. Also relaxed: Ca–Zn (3.25 Å), 0.04 eV higher; Si2–Zn (3.17 Å), 0.35 eV higher; Si1–Zn (3.26 Å), 0.36 eV higher; Si3–Zn (3.17 Å), 0.65 eV higher; Si3–Zn (3.03 Å), 0.91 eV higher. Further pairs were relaxed only with that potential, which puts Ca–Si2 (3.61 Å), Ca–Si1 (3.65 Å), Ca–Si3 (3.59 Å) and 4 more higher, though it can misrank them.", "The remaining notes are on the crystal's structure and ground state.", "The crystal's relaxation began in space group P-1 with 52 atoms in the primitive cell, and ended within 0.03 Å of a smaller cell in that group."]}, "run_times": {"this_property": ["The learned potential PET-OMat, relaxations of a supercell with an antisite pair (104 atoms, 13 defect positions): 3.8 min on 16 vCPUs (AMD EPYC).", "r²SCAN relaxation in a fixed cell, 8 runs (104 atoms, 4 k-points): from 26 s to 35 s (both of those: 6 steps) on 16 vCPUs (AMD EPYC), summing to 4.1 min.", "r²SCAN single point, 17 runs: from 10 s (26 atoms, 48 k-points) to 46 s (104 atoms, 12 k-points) on 16 vCPUs (AMD EPYC), summing to 8.8 min.", "r²SCAN single point (26 atoms, 16 k-points): 11 s on 4 vCPUs (AMD EPYC).", "Together these used 4.5 vCPU-hours.", "Its runs, timed or not, include those on the perfect crystal."]}}